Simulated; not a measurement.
{"formula": "Sr2Pd3As5", "space_group": "Ibam", "property": "Bader charges", "method": {"name": "r²SCAN, with Bader's analysis of the density", "program": "our DFT code", "known_error": "In our tests on over 100 crystals, our DFT code's and VASP's mean charges of an element differed by 0.01 e in the median, and by about 0.3 e at most, in perchlorates, where our DFT code's match a calculation with all the electrons."}, "notes": ["Sites are numbered by element in the order of the structure's list, and are given only where an element's atoms differ by 0.05 e or more.", "A Bader charge is not an oxidation state: in a salt it's usually smaller, and in an alloy it also counts how the atoms share the space.", "Our own script averages the atoms' charges, and gives any maximum of the density on a bond between two like atoms of a non-metal or metalloid to those atoms.", "Electrons between the atoms, as in an electride, count as an atom's unless the density has a maximum there."], "structure": {"cell": {"a": 10.287, "b": 12.083, "c": 6.634}, "sites": [["Sr", "8j", 0.2321, 0.3739, 0], ["Pd", "4a", 0, 0, 0.25], ["Pd", "8j", 0.1036, 0.6403, 0], ["As", "4b", 0.5, 0, 0.25], ["As", "8g", 0, 0.2221, 0.25], ["As", "8j", 0.1517, 0.1097, 0]], "relaxed_in": "r²SCAN", "starting_structure": "a calculated one from the Alexandria database"}, "values": {"mean_charges_e": {"Sr": 1.44, "Pd": -0.35, "As": -0.37}, "charges_of_unlike_sites_e": {"Pd1": -0.25, "Pd2": -0.4, "As1": -0.45, "As2": -0.22, "As3": -0.47}, "mean_basin_volumes_Å3": {"Sr": 18.5, "Pd": 20.0, "As": 21.8}}, "ground_state": {"method": "r²SCAN", "program": "our DFT code", "energy_above_hull_meV_per_atom": 81, "magnetic_order": "none"}, "run_times": {"this_property": ["Our DFT code, r²SCAN single point with Bader charges (20 atoms, 256 k-points): 29 s on 16 vCPUs (Intel Xeon)."]}}